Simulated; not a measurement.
{"subject": "InAs with O on 3.12% of the As sites (5.6×10²⁰ cm⁻³)", "series": ["Dopants on 3.12% of the As sites of InAs (5.6×10²⁰ cm⁻³)", "O on As in InAs"], "host": {"name": "InAs", "space_group": "F-43m", "conventional_vectors_ang": {"a": [6.082, 0.0, 0.0], "b": [0.0, 6.082, 0.0], "c": [0.0, 0.0, 6.082]}, "about": "Its lattice was relaxed beforehand in our DFT code, with r²SCAN+rVV10.", "conduction_edge_at": "Γ", "valence_edge_at": "Γ"}, "cell": {"about": "One neutral dopant in a periodic cell with the undoped lattice, so the dopants form an ordered array, all of them substitutional, with no pairs, clusters or compensating defects. It doesn't show whether so much can be dissolved, or how much of it would be active in a real sample. In particular, one neutral dopant can't form a negative DX centre by taking another's electron.", "formula": "In32As31O", "nearest_dopants_apart_ang": 12.2, "vectors_ang": [[12.165, 0.0, 0.0], [0.0, 12.165, 0.0], [0.0, 0.0, 12.165]]}, "structure": {"method": "r²SCAN in VASP 6.6.1 (our patched build), on a k-mesh of 3×3×3, through Γ, with our own optimiser. PBEsol first relaxed 6 starts with no symmetry in a cell of 64 atoms: the dopant on its site, with its neighbours moved out or in, with a bond broken in either of two ways, and shaken. r²SCAN then relaxed the lowest few there, each with the symmetry that it nearly had, and the best once more with no symmetry and a bond stretched. A form with less symmetry is taken only if it's lower by about 0.03 eV. In r²SCAN, a dopant whose valence differs from the replaced atom's began with a moment, and unless one is given lost it, or was lower without it. A hybrid's own relaxation, which wasn't run, might trap a carrier that this leaves free.", "site": "As site, beside 4 In", "point_group": "-43m", "keeps_the_site's_symmetry": true, "dopant's_move_ang": 0.0, "bonds_ang": ["In 2.317", "In 2.317", "In 2.317", "In 2.317"], "the_replaced_atom's_bonds_ang": ["In 2.634", "In 2.634", "In 2.634", "In 2.634"], "atoms_near_the_dopant_ang": ["O 0.000 0.000 0.000", "In -1.338 -1.338 -1.338", "In -1.338 1.338 1.338", "In 1.338 -1.338 1.338", "In 1.338 1.338 -1.338"]}, "lattice_strain": {"method": "r²SCAN in VASP 6.6.1 (our patched build): the doped cell's stress, less the undoped cell's and corrected for the plane waves' cutoff and the forces left on its atoms, over the host's stiffness. This is the strain that would free the cell, to first order, averaged over the dopant's orientations. It includes the free carriers' own effect. The bands below are at the undoped lattice, and the gap's further change is the undoped host's under this strain, in r²SCAN.", "known_error": "Against measured lattices, for 17 dopants in Si, Ge, diamond, GaAs, GaSb and two oxides, the median error in the strain over the dopants' density was 0.25 Å³, or 9%, with every sign right, which passed our check. In those oxides, Nb's in SrTiO₃ was 1% too large, and Sn's in In₂O₃ 37% too small. It has no layered host.", "mean_linear_strain_percent": -0.446, "linear_strain_over_the_dopants'_density_ang3": -8.03, "gap's_further_change_eV": 0.074}, "bands": {"method": "Each method is a self-consistent run in VASP 6.6.1 (our patched build) on the structure above, with a Gaussian smearing of 0.08 eV and no spin–orbit coupling. Our own script unfolds its orbitals by projecting them on the host's Bloch states. A doped cell's band edge is where most of the weight of the host's edge state has gone, so the dopant's own states may lie in the gap beyond it. Where the dopant splits degenerate states, an edge or valley is the mean of those that fold onto one k-point of the cell. Changes are from the same cell with no dopant, and an edge's own shift is against the mean potential at the cores of the host's atoms beyond the dopant's neighbours. A share on an atom is that of the weight within all the atoms' spheres. Carriers count as free where over half of their orbital (or 35%, if that gives a whole number of them) lies on the host's few states nearest the edge, or nearly all on its nearest dozen, and the edge itself holds some. Two filled orbitals that share one such state evenly count as one. The plane waves reach 430 eV, with the PAW files As_GW, In_d_GW and O_GW.", "known_error": "Which of a dopant's carriers are bound, and its own levels, weren't checked against measurements, and one dopant in a cell can't be a mixture of charge states. Mo on 6.25% of In₂O₃'s In sites has no free electrons here in HSE06, though measured Mo-doped films have 2 to 5×10²⁰ cm⁻³. In our tests on F in ZnO and Al in Si, a cutoff of 620 eV with finer grids moved the meta-GGAs' change of gap, Fermi level and mass by at most 1%. For Al in 54 atoms of Si, a finer k-mesh moved HSE06's by 3%, 1% and under 1%. The array's shape matters. For 147 dopants in two shapes of cell, scaled to one concentration, r²SCAN's change of gap differed by a median of 0.012 eV (28% of it), and for one in ten by over 0.04 eV, or more than its own size. ", "HSE06, a screened hybrid": {"k_mesh": "2×2×2, shifted off Γ", "spin": "It was run without spin.", "outcome": "The dopant mixes so strongly with the host's conduction band that its electrons are neither clearly free nor clearly bound, so they are given no number, Fermi level or mass.", "undoped_gap_eV": 0.385, "conduction_edge": {"note": "It isn't well defined, since the dopant spreads its weight over levels that lie well apart.", "split_between": [{"shift_eV": -0.567, "weight_percent": 68}, {"shift_eV": 0.762, "weight_percent": 25}]}, "valence_edge": {"shift_eV": -0.067, "weight_kept_percent": 92, "on_the_dopant_percent": 0.9}}, "r²SCAN, a meta-GGA": {"k_mesh": "6×6×6, shifted off Γ", "spin": "It was run without spin.", "outcome": "The dopant mixes so strongly with the host's conduction band that its electrons are neither clearly free nor clearly bound, so they are given no number, Fermi level or mass.", "conduction_edge": {"note": "It isn't well defined, since the dopant spreads its weight over levels that lie well apart.", "split_between": [{"shift_eV": -0.512, "weight_percent": 69}, {"shift_eV": 0.731, "weight_percent": 24}]}, "valence_edge": {"shift_eV": -0.064, "weight_kept_percent": 92, "on_the_dopant_percent": 1.0}}, "TASK, a meta-GGA made for band gaps": {"k_mesh": "6×6×6, shifted off Γ", "spin": "It was run without spin.", "outcome": "The dopant mixes so strongly with the host's conduction band that its electrons are neither clearly free nor clearly bound, so they are given no number, Fermi level or mass.", "conduction_edge": {"note": "It isn't well defined, since the dopant spreads its weight over levels that lie well apart.", "split_between": [{"shift_eV": -0.607, "weight_percent": 65}, {"shift_eV": 0.704, "weight_percent": 27}]}, "valence_edge": {"shift_eV": -0.067, "weight_kept_percent": 92, "on_the_dopant_percent": 0.9}}, "LAK, a meta-GGA made for gaps and bonding": {"k_mesh": "6×6×6, shifted off Γ", "spin": "It was run without spin.", "outcome": "The dopant mixes so strongly with the host's conduction band that its electrons are neither clearly free nor clearly bound, so they are given no number, Fermi level or mass.", "conduction_edge": {"note": "It isn't well defined, since the dopant spreads its weight over levels that lie well apart.", "split_between": [{"shift_eV": -0.602, "weight_percent": 62}, {"shift_eV": 0.618, "weight_percent": 31}]}, "valence_edge": {"shift_eV": -0.059, "weight_kept_percent": 92, "on_the_dopant_percent": 0.9}}}, "run_times": ["PBEsol relaxation of a doped cell in VASP, 6 runs (64 atoms): 161 to 1,050 s each on 16 vCPUs (AMD EPYC).", "r²SCAN relaxation of a doped cell in VASP, 3 runs (64 atoms): 2,309 to 5,500 s each on 32 vCPUs (AMD EPYC).", "r²SCAN bands of the doped cell in VASP (64 atoms): 2,072 s on 32 vCPUs (AMD EPYC).", "r²SCAN stress of the doped cell in VASP (64 atoms): 1,476 s on 32 vCPUs (AMD EPYC).", "r²SCAN stress of the undoped cell in VASP (64 atoms): 1,606 s on 32 vCPUs (AMD EPYC).", "r²SCAN bands of the undoped cell in VASP (64 atoms): 1,331 s on 32 vCPUs (AMD EPYC).", "r²SCAN bands of the undoped cell with carriers in a uniform background in VASP (64 atoms): 1,731 s on 32 vCPUs (AMD EPYC).", "TASK bands of the doped cell in VASP (64 atoms): 1,681 s on 32 vCPUs (AMD EPYC).", "TASK bands of the undoped cell in VASP (64 atoms): 1,703 s on 32 vCPUs (AMD EPYC).", "TASK bands of the undoped cell with carriers in a uniform background in VASP (64 atoms): 1,719 s on 32 vCPUs (AMD EPYC).", "LAK bands of the doped cell in VASP (64 atoms): 1,523 s on 32 vCPUs (AMD EPYC).", "LAK bands of the undoped cell in VASP (64 atoms): 2,315 s on 32 vCPUs (AMD EPYC).", "LAK bands of the undoped cell with carriers in a uniform background in VASP (64 atoms): 1,598 s on 32 vCPUs (AMD EPYC).", "HSE06 bands of the doped cell in VASP (64 atoms): 8,362 s on 32 vCPUs (AMD EPYC).", "HSE06 bands of the undoped cell in VASP (64 atoms): 8,520 s on 32 vCPUs (AMD EPYC).", "HSE06 bands of the undoped cell with carriers in a uniform background in VASP (64 atoms): 9,280 s on 32 vCPUs (AMD EPYC)."]}